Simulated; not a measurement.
{"material": "amorphous SiO₂/largely crystalline HfO₂ with an oxide layer of 75% Zr and 25% Sn", "family": "dipole layers between amorphous silica and largely crystalline hafnia", "design": {"dopant": "Zr", "codopant": "Sn", "share": 25}, "added_cations_1e14_per_cm2": {"Sn": 1.81, "Zr": 5.44}, "method": "Learned potentials made this structure. NEP89 quenched the two films, and PET-MAD relaxed them, and then, with every mass set to 25 u, melted the middle of the stack at 5000 K, held it at 3200 K for 4.5 ps, cooled it to 1400 K in 9 ps and then to 100 K, and relaxed it. r²SCAN at 500 eV (PAW, Γ point, dipole correction) then relaxed it for up to 12 steps, towards 0.12 eV/Å. Atoms tagged 0 stayed where the potentials put them, and those tagged 2 moved as one body. The undoped stacks' and crystalline oxides' values were calculated beforehand in the DFT code, with the same PAW files. A threshold shift is the vacuum step of a blank, which is the same stack with a layer of HfO₂, less this stack's.", "check_against_measurements": "This method missed its check: for six elements, differences between mean shifts were 0.32 V off, where 0.25 was allowed and predicting no change gives 0.44. That supports a large change's direction, and not its size. The other quantities are unchecked. No measured shift was compared for Sn. No measured shift was compared for Zr.", "limits": "There is no silicon channel, gate metal or fixed charge, and the layer was put at the interface by hand. The potentials have no explicit long-range electrostatics. PET-MAD's energies favour large dipoles more than r²SCAN's do, so it probably exaggerates differences between layers. The slab's free faces can set its gap. The melt's height is fixed by an assumed volume for each oxide, which the added thickness mostly repeats.", "note": "This is one small glass. Its step scatters from glass to glass by 0.6 to 1.2 V, depending on the layer, so only the mean of many is a prediction. A state's shares are as the DFT code divides it among the atoms, and another division would give other shares.", "zero_of_the_shifts": "The blank only adds HfO₂ to HfO₂, which should shift nothing, yet its vacuum step lies 0.26 ± 0.05 V from that of the stack with no layer, for an unknown cause. So the zero of these shifts is unsure by about that much, and those from the blank were mostly more negative than the measured ones. This layer's mean shift is negative from the blank and positive from the stack with no layer, so the calculation doesn't show which way it moves a threshold.", "threshold_shift_of_all_cells_V": {"mean": -0.15, "standard_error": 0.069, "cells": 124, "mean_from_the_stack_with_no_layer": 0.107}, "r2SCAN": {"vacuum_step_hafnia_less_silica_eV": -1.418, "slab_gap_eV": 3.731, "highest_filled_state_shares": {"O": 0.95, "Si": 0.0, "Hf": 0.04, "Zr": 0.01, "Sn": 0.0}, "lowest_empty_state_shares": {"O": 0.52, "Si": 0.05, "Hf": 0.03, "Zr": 0.07, "Sn": 0.33}, "threshold_shift_V": 0.036, "largest_force_left_eV_per_angstrom": 0.361, "dopants": {"Sn": {"effective_coordination_number": 4.68, "oxygen_bond_angstrom": 2.008, "share_of_its_oxygens_on_Si": 0.2, "share_of_its_oxygens_on_Hf": 0.6}, "Zr": {"effective_coordination_number": 5.45, "oxygen_bond_angstrom": 2.091, "share_of_its_oxygens_on_Si": 0.24, "share_of_its_oxygens_on_Hf": 0.68}}, "Si_O_Si_bridges": 43, "oxygens_on_one_Si": 10, "O_O_bonds": 0}, "structure_from_the_learned_potentials": {"cell_angstrom": [10.5, 10.5, 29.0], "elements": "O O O O O O O O Si O Si O O O Si O Si O O Si O Si O O Si Si Si O O O Si O O O Si O Si O O O Si O O O O O O O O Si Si Si Si O Si O O O O Si O O Si O Si O Si O O O Si Si Hf O O Hf Hf O O O O Hf O O O O O Hf O Hf O O O O Hf O O Hf O Hf O Hf O O O O O O Hf O O O O Hf Hf Hf O Hf O O Hf O O O Hf O Hf O O O Hf Hf O O Hf O Hf O O O Hf O Hf O Zr O O O O O Zr Zr O O O Sn O O Zr Zr O Zr Sn O O O O O", "tags": "001010101101101100101000000111100101010101101000101000101111001110101011212122221212212111121121211212122211222212112122112122122122112111121211111111111111111111111111", "positions_angstrom": [[5.346, 7.885, 5.404], [6.791, 5.822, 5.805], [6.696, 8.634, 9.381], [0.037, 2.566, 6.62], [5.919, 8.829, 13.775], [3.437, 4.273, 8.039], [2.176, 4.505, 14.124], [1.665, 0.792, 5.652], [2.614, 10.0, 12.27], [5.702, 0.426, 9.784], [1.586, 2.216, 6.414], [7.04, 5.062, 9.603], [7.184, 4.206, 12.146], [2.336, 8.826, 7.151], [7.096, 10.277, 9.276], [1.695, 3.486, 9.829], [7.77, 0.373, 6.253], [4.191, 5.452, 5.781], [0.481, 4.432, 12.165], [1.474, 7.513, 7.627], [5.798, 2.033, 11.793], [8.383, 5.905, 6.074], [7.542, 0.557, 7.848], [5.347, 9.317, 7.601], [9.937, 8.491, 5.864], [5.214, 8.133, 8.715], [2.143, 9.734, 5.79], [1.629, 4.249, 20.126], [3.023, 6.766, 11.613], [4.052, 8.238, 9.78], [1.468, 0.029, 14.985], [5.153, 6.782, 7.8], [8.458, 3.424, 7.94], [2.38, 2.729, 12.2], [2.932, 2.97, 8.854], [3.748, 0.415, 11.605], [5.375, 6.476, 6.203], [8.318, 4.042, 16.192], [8.534, 5.994, 7.699], [1.906, 9.13, 11.071], [9.028, 3.075, 6.442], [8.123, 7.567, 15.092], [9.265, 4.923, 10.268], [8.937, 9.77, 5.954], [10.106, 5.278, 14.613], [9.098, 7.178, 5.328], [3.725, 9.862, 5.348], [1.899, 6.135, 6.847], [8.279, 0.155, 10.313], [8.52, 4.809, 8.81], [2.805, 7.216, 13.188], [2.922, 4.879, 6.608], [5.168, 9.394, 5.972], [10.449, 7.977, 7.319], [3.18, 3.389, 13.429], [0.84, 8.941, 5.085], [3.597, 6.761, 14.518], [0.08, 1.892, 11.103], [1.4, 1.361, 15.911], [1.081, 3.15, 11.307], [6.382, 10.398, 5.539], [2.355, 1.893, 7.801], [2.63, 7.807, 10.413], [4.07, 2.365, 9.789], [5.986, 3.308, 12.778], [8.192, 1.866, 5.745], [4.805, 1.306, 10.754], [2.261, 3.598, 5.816], [1.701, 7.249, 9.217], [8.988, 4.465, 5.59], [0.802, 5.235, 13.546], [7.77, 5.26, 11.058], [4.009, 2.376, 23.49], [9.911, 5.609, 18.085], [2.72, 4.13, 23.86], [5.646, 7.643, 18.56], [1.344, 4.128, 22.39], [0.221, 9.379, 22.093], [8.001, 5.872, 21.899], [7.996, 9.374, 21.898], [9.444, 0.629, 20.126], [4.006, 9.376, 23.49], [10.114, 7.606, 16.682], [5.474, 5.878, 22.092], [5.16, 7.627, 23.911], [7.171, 5.975, 18.052], [2.748, 9.377, 21.907], [7.6, 8.107, 13.213], [4.213, 7.602, 20.141], [0.442, 3.917, 18.513], [9.01, 2.004, 13.453], [7.966, 7.625, 23.851], [1.882, 4.305, 16.918], [7.001, 9.25, 18.126], [1.343, 7.63, 22.391], [6.935, 7.615, 20.225], [2.715, 0.627, 23.861], [3.14, 2.273, 19.86], [4.449, 9.294, 18.381], [4.011, 5.876, 23.488], [1.58, 9.419, 18.408], [6.595, 4.128, 22.385], [6.897, 0.556, 20.134], [10.406, 7.629, 23.915], [5.162, 4.127, 23.912], [2.718, 7.63, 23.863], [6.866, 4.172, 20.128], [4.567, 5.875, 18.358], [9.254, 9.376, 23.482], [2.751, 5.88, 21.906], [0.224, 2.379, 22.094], [5.47, 9.379, 22.095], [6.862, 2.329, 18.221], [9.256, 2.378, 23.483], [5.626, 0.491, 18.242], [4.593, 9.072, 15.28], [5.157, 0.628, 23.914], [8.241, 2.349, 19.743], [7.964, 0.63, 23.847], [10.404, 0.628, 23.911], [3.058, 9.347, 19.832], [5.294, 0.101, 16.296], [7.967, 4.13, 23.86], [4.218, 0.62, 19.953], [6.587, 0.629, 22.382], [7.998, 2.386, 21.899], [8.242, 9.407, 19.753], [0.227, 5.88, 22.098], [10.409, 4.126, 23.913], [1.664, 0.627, 20.318], [1.341, 0.628, 22.389], [9.256, 5.876, 23.485], [4.552, 4.088, 12.876], [4.185, 4.022, 19.878], [6.59, 7.628, 22.381], [9.538, 9.732, 18.055], [3.088, 5.938, 19.829], [2.204, 6.571, 18.017], [1.787, 2.192, 18.358], [2.749, 2.375, 21.908], [8.331, 5.825, 19.716], [5.472, 2.379, 22.094], [0.39, 0.629, 18.698], [9.417, 7.636, 19.712], [5.617, 4.019, 18.37], [1.234, 6.813, 13.378], [4.93, 7.529, 16.532], [0.023, 9.834, 15.168], [1.63, 7.554, 20.267], [9.742, 2.305, 18.216], [8.981, 5.898, 16.153], [8.069, 2.356, 15.131], [2.689, 9.622, 15.513], [3.526, 2.332, 14.573], [1.61, 0.222, 13.317], [0.518, 7.654, 18.45], [8.057, 0.584, 15.965], [4.536, 4.264, 16.442], [3.493, 5.926, 16.441], [2.935, 2.647, 16.464], [6.393, 2.811, 14.243], [8.941, 9.33, 16.133], [9.177, 0.795, 11.936], [3.294, 8.797, 13.161], [9.398, 4.07, 19.993], [8.762, 9.602, 12.857], [4.327, 2.233, 18.0], [7.745, 6.672, 11.837]]}, "structure_after_r2SCAN": {"cell_angstrom": [10.5, 10.5, 29.0], "elements": "O O O O O O O O Si O Si O O O Si O Si O O Si O Si O O Si Si Si O O O Si O O O Si O Si O O O Si O O O O O O O O Si Si Si Si O Si O O O O Si O O Si O Si O Si O O O Si Si Hf O O Hf Hf O O O O Hf O O O O O Hf O Hf O O O O Hf O O Hf O Hf O Hf O O O O O O Hf O O O O Hf Hf Hf O Hf O O Hf O O O Hf O Hf O O O Hf Hf O O Hf O Hf O O O Hf O Hf O Zr O O O O O Zr Zr O O O Sn O O Zr Zr O Zr Sn O O O O O", "tags": "001010101101101100101000000111100101010101101000101000101111001110101011212122221212212111121121211212122211222212112122112122122122112111121211111111111111111111111111", "positions_angstrom": [[5.346, 7.885, 5.404], [6.791, 5.822, 5.805], [6.695, 8.619, 9.387], [0.037, 2.566, 6.62], [6.175, 8.731, 13.686], [3.437, 4.273, 8.039], [2.455, 4.412, 13.956], [1.665, 0.792, 5.652], [2.794, 9.859, 12.216], [5.686, 0.426, 9.625], [1.586, 2.216, 6.414], [7.085, 5.024, 9.664], [7.416, 3.967, 12.133], [2.336, 8.826, 7.151], [7.102, 10.26, 9.254], [1.657, 3.463, 9.767], [7.77, 0.373, 6.253], [4.191, 5.452, 5.781], [0.588, 4.35, 12.138], [1.474, 7.513, 7.627], [5.909, 1.88, 11.706], [8.383, 5.905, 6.074], [7.542, 0.557, 7.848], [5.347, 9.317, 7.601], [9.937, 8.491, 5.864], [5.214, 8.133, 8.715], [2.143, 9.734, 5.79], [2.352, 4.026, 19.855], [3.055, 6.606, 11.499], [4.039, 8.219, 9.76], [1.729, -0.336, 14.971], [5.153, 6.782, 7.8], [8.458, 3.424, 7.94], [2.517, 2.658, 12.04], [2.932, 2.97, 8.854], [3.835, 0.311, 11.488], [5.375, 6.476, 6.203], [8.284, 3.897, 16.063], [8.534, 5.994, 7.699], [1.941, 9.017, 11.103], [9.028, 3.075, 6.442], [8.437, 7.379, 14.996], [9.346, 4.837, 10.226], [8.937, 9.77, 5.954], [10.396, 4.964, 14.625], [9.098, 7.178, 5.328], [3.725, 9.862, 5.348], [1.899, 6.135, 6.847], [8.247, 0.16, 10.328], [8.52, 4.809, 8.81], [3.001, 7.051, 13.084], [2.922, 4.879, 6.608], [5.168, 9.394, 5.972], [10.449, 7.977, 7.319], [3.37, 3.262, 13.252], [0.84, 8.941, 5.085], [3.962, 6.569, 14.286], [0.161, 1.8, 11.133], [1.999, 0.816, 16.095], [1.148, 3.08, 11.262], [6.382, 10.398, 5.539], [2.355, 1.893, 7.801], [2.638, 7.719, 10.38], [4.072, 2.379, 9.798], [6.173, 3.102, 12.724], [8.192, 1.866, 5.745], [4.847, 1.265, 10.664], [2.261, 3.598, 5.816], [1.672, 7.214, 9.204], [8.988, 4.465, 5.59], [1.028, 5.095, 13.511], [7.898, 5.103, 11.085], [4.78, 2.084, 23.182], [10.524, 5.284, 17.765], [3.491, 3.837, 23.552], [6.307, 7.322, 18.272], [2.114, 3.835, 22.083], [0.992, 9.086, 21.786], [8.772, 5.579, 21.592], [8.766, 9.08, 21.591], [10.241, 0.397, 19.849], [4.776, 9.084, 23.183], [10.467, 7.415, 16.534], [6.245, 5.584, 21.785], [5.93, 7.334, 23.604], [7.865, 5.827, 17.788], [3.518, 9.084, 21.6], [7.845, 7.977, 13.165], [4.919, 7.302, 19.812], [1.191, 3.666, 18.223], [9.171, 1.748, 13.563], [8.736, 7.332, 23.544], [2.588, 3.902, 16.61], [7.7, 8.881, 17.788], [2.113, 7.336, 22.084], [7.638, 7.342, 19.936], [3.485, 0.334, 23.554], [3.979, 1.948, 19.606], [5.182, 9.0, 18.04], [4.782, 5.584, 23.18], [2.234, 9.085, 18.128], [7.365, 3.835, 22.078], [7.678, 0.277, 19.834], [11.177, 7.336, 23.608], [5.932, 3.834, 23.605], [3.488, 7.337, 23.556], [7.614, 3.915, 19.774], [5.238, 5.555, 18.006], [10.025, 9.084, 23.175], [3.522, 5.588, 21.599], [0.994, 2.086, 21.786], [6.241, 9.086, 21.788], [7.618, 2.022, 17.89], [10.027, 2.085, 23.176], [6.322, 0.193, 17.68], [4.738, 8.741, 15.082], [5.928, 0.335, 23.607], [9.008, 2.051, 19.431], [8.735, 0.336, 23.54], [11.175, 0.335, 23.604], [3.778, 9.058, 19.52], [5.163, -0.002, 15.997], [8.738, 3.837, 23.553], [5.003, 0.283, 19.622], [7.358, 0.336, 22.075], [8.768, 2.093, 21.592], [8.955, 9.169, 19.483], [0.997, 5.587, 21.791], [11.179, 3.833, 23.606], [2.45, 0.302, 20.0], [2.111, 0.335, 22.082], [10.026, 5.583, 23.178], [4.782, 3.955, 12.793], [4.948, 3.737, 19.581], [7.361, 7.336, 22.074], [10.141, 9.61, 17.803], [3.79, 5.604, 19.526], [2.794, 6.182, 17.711], [2.565, 1.97, 18.191], [3.52, 2.082, 21.6], [9.058, 5.54, 19.467], [6.242, 2.086, 21.787], [1.166, 0.379, 18.346], [10.138, 7.366, 19.43], [6.37, 3.724, 18.002], [1.437, 6.688, 13.413], [5.422, 7.24, 16.221], [0.152, 9.858, 15.042], [2.362, 7.246, 19.956], [10.48, 2.074, 17.881], [9.259, 5.696, 16.08], [8.157, 2.09, 15.194], [2.741, 8.964, 15.337], [3.7, 2.102, 14.29], [1.929, 0.074, 13.37], [1.188, 7.34, 18.134], [7.919, 0.245, 16.038], [5.17, 3.901, 16.115], [4.078, 5.526, 16.138], [3.647, 2.179, 16.261], [6.567, 2.494, 14.158], [9.219, 9.092, 16.089], [9.255, 0.691, 11.919], [3.571, 8.621, 12.988], [10.149, 3.788, 19.728], [9.041, 9.418, 12.721], [5.136, 1.968, 17.745], [7.89, 6.485, 11.893]]}, "run_times": ["melt and quench of 2 cells with the learned potential PET-MAD, 64 runs (168 atoms): 4,384 to 7,392 s each on 4 vCPUs (AMD EPYC).", "r²SCAN relaxation, 128 runs (168 atoms): 112 to 1,447 s each on 16 vCPUs (AMD EPYC, Intel Xeon).", "HSE06 single point, 4 runs (168 atoms): 461 to 690 s each on 16 vCPUs (AMD EPYC, Intel Xeon)."]}